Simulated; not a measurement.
{"formula": "GaPO4", "space_group": "C222_1", "property": "Bader charges", "method": {"name": "r²SCAN, with Bader's analysis of the density", "program": "our DFT code", "known_error": "In our tests on over 100 crystals, our DFT code's and VASP's mean charges of an element differed by 0.01 e in the median, and by about 0.3 e at most, in perchlorates, where our DFT code's match a calculation with all the electrons."}, "notes": ["A Bader charge is not an oxidation state: in a salt it's usually smaller, and in an alloy it also counts how the atoms share the space.", "Our own script averages the atoms' charges, and gives any maximum of the density on a bond between two like atoms of a non-metal or metalloid to those atoms.", "The remaining notes are on the crystal's structure and ground state.", "A real form can lie above another if it is made at high pressure or temperature. DFT can also misrank two forms, as r²SCAN puts rutile above anatase, and hcp Co above bcc.", "The gap in r²SCAN is typically 20 to 30% too narrow, by our tests."], "caution": "The crystal's structure or ground state is in some doubt; see the notes after the results.", "structure": {"cell": {"a": 6.963, "b": 6.986, "c": 6.887}, "sites": [["Ga", "4a", 0.1842, 0, 0], ["P", "4b", 0, 0.3198, 0.25], ["O", "8c", 0.0272, 0.1984, 0.0664], ["O", "8c", 0.1773, 0.4463, 0.2827]], "relaxed_in": "r²SCAN", "starting_structure": "a measured one from the Crystallography Open Database"}, "values": {"mean_charges_e": {"Ga": 2.07, "P": 3.91, "O": -1.5}, "mean_basin_volumes_Å3": {"Ga": 8.7, "P": 2.7, "O": 17.8}}, "ground_state": {"method": "r²SCAN", "program": "our DFT code", "energy_above_hull_meV_per_atom": 8, "magnetic_order": "none"}, "notes_on_the_results": {"notes": ["The remaining notes are on the crystal's structure and ground state.", "The crystal lies 8 meV per atom above another structure of this formula, a measured one (COD 1518035) in space group P3_121."]}, "run_times": {"this_property": ["Our DFT code, r²SCAN single point with Bader charges (12 atoms, 216 k-points): 26 s on 4 vCPUs (AMD EPYC)."]}}